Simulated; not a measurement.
{"formula": "InAl4S7", "space_group": "Pmn2_1", "property": "surface energy and band edges", "of": {"face": "(0 1 0)", "termination": "In, with 3 S at 0.63 Å, 2 Al at 0.74 Å and 2 S at 1.64 Å beneath it as cut"}, "method": {"name": "r²SCAN on a slab", "program": "dft"}, "notes": ["The cut breaks 4.4 Al–S (2.29 Å) bonds per nm², for the two new faces together.", "The slab is bare and stoichiometric. A learned potential (PET-OMat) chose its cut and starting positions, from which r²SCAN relaxed it, with its middle held.", "The remaining notes are on the crystal's structure and ground state.", "r²SCAN can choose the wrong magnetic order, or give one to a crystal that really has none."], "caution": "Some of these results are doubtful; see the notes after them.", "values": {"surface_energy_J_per_m2": null, "ionisation_energy_eV": null, "electron_affinity_eV": null}, "structure": {"cell": {"a": 15.118, "b": 6.391, "c": 6.035}, "sites": [["In", "2a", 0, 0.0629, 0], ["Al", "4b", 0.1238, 0.3432, 0.4881], ["Al", "4b", 0.2446, 0.8214, 0.496], ["S", "2a", 0, 0.16, 0.5776], ["S", "4b", 0.1233, 0.6673, 0.6066], ["S", "4b", 0.126, 0.3202, 0.1105], ["S", "4b", 0.2448, 0.1621, 0.6153]], "relaxed_in": "r²SCAN", "starting_structure": "a calculated one from the Alexandria database", "slab": {"atoms": 96, "thickness_A": 25.6, "surface_cell": {"a": 6.04, "b": 15.12, "gamma": 90.0}}}, "ground_state": {"method": "r²SCAN", "program": "dft", "energy_above_hull_meV_per_atom": 69, "magnetic_order": "antiferromagnetic"}, "notes_on_the_results": {"notes": ["More than 3.5 Å below the face, neighbouring atoms move 0.6 Å against each other as the slab relaxes, so it may no longer be a piece of this crystal. So its figures are unreliable, and none is given as a value.", "The remaining notes are on the crystal's structure and ground state.", "Where a spin is spread over several atoms, as here, the gap in r²SCAN was typically about half of HSE06's in our tests."], "on_the_method": {"known_error": "None applies, since it gives no value."}}, "run_times": {"this_property": ["The learned potential PET-OMat, first guess at the structure, which DFT may not use (48 atoms): 13 s on 4 vCPUs (Intel Xeon).", "The learned potential PET-OMat, screening and relaxations of candidate slabs, 4 runs: from 4.1 min (at most 96 atoms, 1 face) to 12 min (at most 200 atoms, 8 faces) on 16 vCPUs (AMD EPYC), summing to 32 min.", "r²SCAN relaxation in a fixed cell, 7 runs (spin-polarised, cell with vacuum): from 51 s (48 atoms, 6 k-points, 5 steps) to 5.6 min (96 atoms, 8 k-points, 11 steps) on 16 vCPUs, summing to 18 min.", "r²SCAN single point, 13 runs (spin-polarised): from 23 s (48 atoms, 6 k-points, cell with vacuum) to 3.1 min (96 atoms, 15 k-points, cell with vacuum) on 16 vCPUs, summing to 16 min.", "r²SCAN single point with band energies, 4 runs (spin-polarised): from 15 s (48 atoms, 8 k-points, bands at 1 k-point) to 5.1 min (96 atoms, 10 k-points, bands at 14 k-points, cell with vacuum) on 16 vCPUs (AMD EPYC), summing to 14 min.", "HSE06 single point with band energies (48 atoms, 4 k-points, bands at 3 k-points, spin-polarised): 57 s on 32 vCPUs (AMD EPYC).", "HSE06 single point (48 atoms, 6 k-points, spin-polarised, cell with vacuum): 4.2 min on 16 vCPUs (AMD EPYC).", "Together these used 23 vCPU-hours.", "These runs were for 4 cuts of its faces together."]}}